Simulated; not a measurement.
{"formula": "Ba2YAg5Se6", "space_group": "C2/m", "property": "lattice thermal conductivity", "of": {"temperature_K": 600}, "method": {"name": "the phonons' Boltzmann equation with three-phonon, four-phonon and isotope scattering, and wave-like tunnelling between branches, on forces from r²SCAN+rVV10", "program": "The DFT code, phono3py 4.13 and FourPhonon 1.3, with our own scripts for the force constants", "known_error": "In our tests near 300 K, some in PBEsol, crystals that were too anharmonic for this method or had imaginary modes came out at 0.3 to 4 times the measured value."}, "notes": ["The crystal is taken as perfectly ordered, and any mixing of its elements on one kind of site, as in a solid solution, would usually lower the conductivity, and greatly if their masses differ widely.", "An element's sites are numbered in the order in which the structure lists them.", "Wavevectors q are in the reciprocal axes of the conventional cell.", "The remaining notes are on the crystal's structure and ground state.", "r²SCAN+rVV10 puts Cu's and Ag's filled d levels too high, so such a compound's gap is typically 0.6 to 1.1 eV too narrow, and can close."], "caution": "Some of these results are doubtful; see the notes after them.", "structure": {"cell": {"a": 14.262, "b": 4.336, "c": 11.468, "beta": 93.48}, "sites": [["Ag", "2a", 0, 0, 0], ["Ag", "4i", 0.0243, 0, 0.2505], ["Ag", "4i", 0.3665, 0, 0.0388], ["Ba", "4i", 0.2523, 0, 0.7079], ["Y", "2d", 0, 0.5, 0.5], ["Se", "4i", 0.1296, 0, 0.4537], ["Se", "4i", 0.1632, 0, 0.0966], ["Se", "4i", 0.4166, 0, 0.2646]], "relaxed_in": "r²SCAN+rVV10", "starting_structure": "a guess, made by putting other elements into another crystal's structure, and relaxing or resizing it with learned potentials"}, "values": {"conductivity_W_per_m_K": null}, "ground_state": {"method": "r²SCAN+rVV10", "program": "dft", "energy_above_hull_meV_per_atom": 0, "magnetic_order": "none"}, "notes_on_the_results": {"notes": ["The conductivity isn't settled, since in displacements as large as thermal motion's at 600 K the cubic forces are 34.6% of the harmonic ones, and we trust force constants of the lattice at rest only up to 30%. The fitted force constants give no imaginary phonon.", "Its phonons' widths are on average 17.8% of their frequencies, counting none as over 100%, where we trust this perturbation theory only up to 8%. Without four-phonon scattering, whose calculated rates are unsure once they are so high, the mean width would be 10.7%. The solution itself came to 0.38 W/(m K), as a mean over directions. That and the figures below may be far off, and count as no values. In our tests, crystals that were too anharmonic mostly came out at 0.4 to 0.9 times their measured conductivities, but CuI at 4 times. The force constants were fitted to the forces in 100 randomly displaced supercells, with Born charges found by perturbation theory with r²SCAN.", "By direction, the solution came to 0.36 W/(m K) along a, 0.40 along b and 0.37 along c, and its principal values are 0.30, 0.40 and 0.44. The lowest lies 40° from a.", "The heat capacity is 1.63 MJ/(m³ K). In displacements as large as classical thermal motion's, the cubic forces are 35% of the harmonic ones. The strongest bonds set that figure, which says little of a loosely held atom. Over all the modes, most of which carry little heat, the phonons' widths are on average 17.8% of their frequencies, and would be 10.7% without four-phonon scattering. Four-phonon collisions make 30% of the scattering of those that carry the heat.", "Half of the heat is carried by phonons below 26 cm⁻¹, and nine tenths below 108, in a spectrum that reaches 236 and whose widest gap runs from 204 to 231. Half is carried by free paths of over 2.7 nm, in modes that hold 0.63% of the heat capacity. Half is carried by phonons that are faster than 1.5 km/s, and half by those that live longer than 1.8 ps. These medians follow whichever modes still carry the heat, so more scattering can raise them.", "By frequency, in steps of 20 cm⁻¹ from zero, the shares of the heat are 33, 29, 14, 7, 4, 5, 1 and 3%, with 4% above 160. By branch, counted from the lowest at each wavevector, the first 6 carry 18, 24, 16, 5, 5 and 4%, and the other 36 together 28%.", "These are the 8 modes with the largest shares of the heat on this mesh of 650 wavevectors, each with its number of equivalent wavevectors, its frequency, speed and lifetime, and their joint share: branch 3 at q = (0, 0, 1/5), ×2, 23 cm⁻¹, 3.9 km/s, 7.6 ps, 5.5%; branch 2 at q = (1/5, 1/13, 0), ×4, 14 cm⁻¹, 1.8 km/s, 14 ps, 3.5%; branch 2 at q = (1/5, 0, 0), ×2, 10 cm⁻¹, 2.0 km/s, 19 ps, 2.7%; branch 2 at q = (0, 0, 1/5), ×2, 9 cm⁻¹, 1.7 km/s, 20 ps, 2.7%; branch 1 at q = (1/5, 0, 0), ×2, 9 cm⁻¹, 2.0 km/s, 18 ps, 2.4%; branch 3 at q = (1/5, 0, −1/5), ×2, 22 cm⁻¹, 2.9 km/s, 7.3 ps, 2.3%; branch 2 at q = (0, 1/13, 0), ×2, 12 cm⁻¹, 2.0 km/s, 10 ps, 2.0%; branch 3 at q = (1/5, 0, 0), ×2, 16 cm⁻¹, 3.4 km/s, 4.4 ps, 1.7%. The modes nearest Γ also stand for the longer waves that the mesh misses, so their shares, and those of the lowest frequencies, depend on the mesh. The four-phonon rates are sampled at random, so the lifetime and share of a mode that is scattered mostly that way can be far off.", "It would be 23% higher without four-phonon scattering, the same with one isotope of each element, and the same by relaxation times. Tunnelling between modes gives 60% of it, or 0.23 W/(m K), which is left out of the shares of the heat above. Our own correction for the longest sound waves, which phono3py's mesh samples poorly, gives 6% of the conductivity. In grains of 100 nm, whose walls scatter every phonon, it is 0.37 W/(m K), or 97% as much. That includes 0.23 W/(m K) of tunnelling, which was calculated again with the walls' scattering added to the modes' widths. Of the heat in those grains, tunnelling aside, half is carried below 32 cm⁻¹ and nine tenths below 109, and the lowest three branches carry 53%. With tunnelling, the conductivity within such a grain is 0.34 W/(m K) along a, 0.39 along b and 0.36 along c. Tunnelling isn't calculated again for the mean values without four-phonon scattering and with one isotope of each element, but is held at 0.23 W/(m K).", "By the fitted force constants, the lowest optical mode at Γ is 32 cm⁻¹, with 71% of its kinetic energy on Ag (40% on Ag3 and 18% on Ag1), 16% on Se and 10% on Ba; and the lowest mode of the waves that double the cell, at q = (0, 0, 1/2), is 18 cm⁻¹, moving the atoms mostly along b, with 37% of its kinetic energy on Se (18% on Se3 and 14% on Se1), 35% on Ag (29% on Ag2) and 21% on Ba. Under 40 cm⁻¹ the fit can be off by tens of cm⁻¹, and can hide a weak instability. A mode can be low because its atoms are heavy, so these shares needn't show which atom is held most loosely.", "At 600 K its phonons are strongly damped. Heat then also shifts their frequencies, which is left out, and can change the value by a third or more.", "A separate calculation of its harmonic spectrum, by frozen waves, found no imaginary mode at its own wavevectors."]}, "run_times": {"this_property": ["Drawing of randomly displaced supercells: 1 s on 4 vCPUs (AMD EPYC).", "r²SCAN+rVV10 single point, 104 runs: from 12 s (56 atoms, 4 k-points) to 77 s (70 atoms, 2×2×2 k-mesh) on 16 vCPUs, summing to 45 min.", "r²SCAN DFPT permittivity and Born charges with their ground state (14 atoms, 48 k-points, further k-points of its own for the field's response): 81 s on 16 vCPUs (AMD EPYC).", "phono3py and FourPhonon, phonon Boltzmann transport with three-phonon scattering and randomly sampled four-phonon processes, after a fit of force constants to given forces (14 atoms, 650 three-phonon q-points): 7.5 min on 16 vCPUs (AMD EPYC).", "Together these used 14 vCPU-hours."]}}